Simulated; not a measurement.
{"subject": "A step of wet etching: the Si–O bond of Si(CH₃)₂–O in the ring Si(CH₃)₂O(SiH₂O)₃, attacked in water by HF with H₃O⁺, with 3 further water molecules", "context": "The cluster is a free molecule that stands for one site of a low-k organosilicate, with no lattice to hold it. The etchant is met in acidified HF. Clusters and etchants are crossed systematically, so this needn't be a workable etch, and one step's rate isn't a film's etch rate.", "cluster_smiles": "C[Si:1]1(C)O[SiH2]O[SiH2]O[SiH2][O:2]1", "etchant_smiles": "[FH:3].[OH3+]", "numbered_atoms": "1 is the centre, 2 leaves it, and 3 or an atom like it attacks. Protons on N, O, S and halogens are free to move, so the names are of the starting forms.", "total_charge": 1, "method": {"search": "A learned potential (OrbMol-v2), with a correction for the solvent that we fitted to DFT, searched at random for the complexes, intermediates and saddles, with protons passing directly or by way of the other molecules. It kept only paths on which the named etchant breaks the named bond, though a water may bind the centre too, and which leave the cluster's other bonds whole. So an attack by another of the molecules, on another bond or on a capping group may be faster. Most of that search ran on a quicker network that we taught to copy the potential, which then refined the lowest. All structures are closed shells, so no path by way of radicals, or of the solid's own electrons and holes, was searched.", "structures_and_vibrations": "B3LYP-D4 in PySCF, in a C-PCM continuum of water with SMD's radii (but at least 2 Å for metals), then converged the lowest candidates, followed each saddle downhill to both its ends by relaxations in short steps, and gave the vibrations, by differences of its forces. Its basis is def2-SVP on H to F, and def2-TZVP on heavier atoms without the main groups' f functions, with diffuse functions on N, chalcogens and halogens. Every structure, vibration and energy here is from DFT or beyond. ", "energies": "Final energies are single points by PySCF, in the def2-TZVPD basis with density fitting, in SMD's continuum of water at 25 °C, with SMD18's radii for Br and I and at least 2 Å for each metal. Elements past Kr have def2's scalar-relativistic core potentials, and there is no other relativity, no spin–orbit coupling and no counterpoise correction. The second continuum is C-PCM, with 1.2 times the van der Waals radii (1.32 Å for H, and at least 2.4 Å for metals) and no surface tensions. The values in a vacuum are on the same structures. There most ions with two or more negative charges don't bind their last electrons, which only the basis holds in. CCSD(T) is a composite estimate of its basis limit in a vacuum, with ωB97M-V's solvation energy added: Hartree–Fock in quadruple zeta, MP2's correlation extrapolated from triple and quadruple zeta (both by PySCF), and Psi4's DLPNO-CCSD(T) less its local MP2 in triple zeta, with its normal cut-offs, but for a tight one on pairs and looser ones on triples. The bases are jun-cc-pV(n+d)Z for H, B to F and Al to Cl, cc-pwCVnZ for the d block, and aug-cc-pwCVnZ less its highest diffuse shell for the heavier p block, with core potentials from Cu on. The d block's outer cores and the heavier p block's d shells are correlated, and other cores are frozen. On 14 small reactions of ours, the local approximation was 0.014 eV (0.6% of their mean size) from canonical CCSD(T) on average, and at most 0.04 eV (3%), and bound every complex a little too weakly.", "charges_and_bond_orders": "Charges, Wiberg's bond orders (both in intrinsic atomic orbitals) and frontier levels are ωB97M-V's in SMD. Atoms are numbered by their lines in that point's own structure, and angles are in degrees.", "free_energies": "A free energy adds to each method's energy the zero-point and thermal terms of a rigid rotor and harmonic oscillator, with Grimme's free-rotor entropy for soft modes, at 1 mol/L. Each state is the lowest arrangement that was found for it, with no symmetry number or entropy of conformers, so values are for one bond. Changes of conformer and of hydrogen bonds, the moves of protons away from an intermediate's centre or within the reactants' and products' complexes, and a metal's uptake of water are all taken to be fast.", "barriers_and_rates": "The barrier is the largest rise in free energy along the path, from the separate reactants, their complex, or any intermediate that is reached before that rise's top. B3LYP-D4, with estimated thermal terms, judges which minima off the path are so reached. But where such a minimum seemed deep enough to raise the barrier, and its way in lay within about 30 kJ/mol of that top, ωB97M-V at 25 °C settles it for all methods. Every method's barrier is along the path that is lowest by ωB97M-V, which needn't be its own lowest. Rates are Eyring's, with no tunnelling or recrossing. The continuum is that of pure water at 25 °C at every temperature, which is a rough stand-in for a hot or concentrated bath, and its own entropy is counted in the energy. Bringing molecules together costs a gas's entropy here, so a barrier from the separate reactants probably grows too fast with temperature, by roughly 15 kJ/mol in 100 K, and these rates give no reliable activation energy."}, "known_errors": "These calculations missed their check against measurements, in every method. On 31 measured rates of molecules in water, ωB97M-V's barriers are 13 kJ/mol (17%) off on average, which is over a hundredfold in rate. It orders 49 of 53 clearly different pairs of molecules' rates rightly, but its differences are about as far off as the measured ones are large. Against 19 etch rates of Si, Ge and their compounds, each taken as one site's barrier, it's 27 kJ/mol (30%) off, and orders only 16 of 21 clear pairs rightly, so it doesn't predict selectivities. Its 22 activation energies are 30 kJ/mol (51%) too low on average. No molecule tested an oxidation, fluoride's attack on Si, or any bond of Si or Ge but Si–O, and nothing tested HfO₂, ZrO₂, a low-k film or any III–V compound but AlN. For Si–O bonds, ωB97M-V's barriers are 13 kJ/mol (19%) too high on average for four methylsiloxanes with H₃O⁺ and OH⁻, but 30 (30%) too low against six etch rates of silica. In our own tests, three new searches in place of the one, with an earlier and less thorough way of following them up, moved 102 barriers by 4 kJ/mol (6%) on average, 13 of them by over 10, and by at most 26. Converging and vibrating the structures again in a triple-zeta basis on every atom moved 21 smaller cases' barriers by 1.2 kJ/mol (1.4%) on average, and by at most 4. The forces leave out the grid's response. Adding it, on a finer grid, moved 34 structures' free energies by 0.3 kJ/mol on average (0.4% of a typical barrier), and by at most 3.", "separate_reactants": {"about": "The zero of every level is the cluster alone at 1 mol/L, and the etchant together with its waters at 1 mol/L, each in the continuum. That leaves out the coming together of HF and H₃O⁺ from a dilute bath, whose free energy is +21 kJ/mol by ωB97M-V at 1 mol/L, from three waters round each.", "cluster": {"centre": "Si2", "centre's_charge": 1.72, "centre's_neighbours": [{"atoms": "Si2–O10", "group": "O(Si), which leaves", "length_ang": 1.656, "bond_order": 0.71, "charge": -1.01, "hydrogen_bonds_accepted": 0}, {"atoms": "Si2–C1", "group": "CH₃", "length_ang": 1.853, "bond_order": 0.81, "charge": -0.93, "angle_from_the_leaving_atom": 109}, {"atoms": "Si2–C3", "group": "CH₃", "length_ang": 1.846, "bond_order": 0.83, "charge": -0.92, "angle_from_the_leaving_atom": 108}, {"atoms": "Si2–O4", "group": "O(Si)", "length_ang": 1.657, "bond_order": 0.71, "charge": -1.01, "hydrogen_bonds_accepted": 0, "angle_from_the_leaving_atom": 107}], "highest_filled_eV": -10.355, "lowest_empty_eV": 0.922}, "etchant_with_its_waters": {"molecules": "HF + H₃O⁺ + 3 H₂O", "highest_filled_eV": -12.274, "imaginary_modes_counted_as_real_per_cm": ["30i"]}}, "mechanism": "direct: no adduct of the new group was found to lie on the path", "lowest_path_found": [{"point": "the reactants' complex", "molecules": "Si₄C₂H₁₂O₄ + HF + H₃O⁺ + 3 H₂O", "free_energy_at_25_C_kJ_per_mol": {"ωB97M-V": 32.3, "PBE0-D3(BJ)": 27.1, "r²SCAN-D4": 32.8, "LC-ωPBE-D3(BJ)": 30.1, "ωB97M-V in C-PCM": 39.4}, "energy_without_thermal_terms_by_ωB97M-V_kJ_per_mol": -38.4, "centre": "Si2", "centre's_charge": 1.71, "centre's_neighbours": [{"atoms": "Si2–O10", "group": "O(Si), which leaves", "length_ang": 1.685, "bond_order": 0.67, "charge": -0.98, "hydrogen_bonds_accepted": 1}, {"atoms": "Si2–C1", "group": "CH₃", "length_ang": 1.848, "bond_order": 0.83, "charge": -0.92, "angle_from_the_leaving_atom": 109}, {"atoms": "Si2–C3", "group": "CH₃", "length_ang": 1.842, "bond_order": 0.85, "charge": -0.91, "angle_from_the_leaving_atom": 108}, {"atoms": "Si2–O4", "group": "O(Si)", "length_ang": 1.651, "bond_order": 0.72, "charge": -1.0, "hydrogen_bonds_accepted": 0, "angle_from_the_leaving_atom": 105}]}, {"point": "saddle 1", "what": "Between the two ends of its descents, Si2–F11 forms, Si2–O10 breaks, H30 moves from O14 to O10, H34 moves from O12 to O14 and H37 moves from F11 to O15.", "unstable_mode_per_cm": "442i", "that_mode_mostly_changes": ["O10–H30", "O14–H30"], "free_energy_at_25_C_kJ_per_mol": {"ωB97M-V": 87.5, "PBE0-D3(BJ)": 92.9, "r²SCAN-D4": 88.3, "LC-ωPBE-D3(BJ)": 90.0, "ωB97M-V in C-PCM": 97.0}, "energy_without_thermal_terms_by_ωB97M-V_kJ_per_mol": 23.0, "centre": "Si2", "centre's_charge": 1.68, "centre's_neighbours": [{"atoms": "Si2–O10", "group": "O(Si), which leaves", "length_ang": 1.938, "bond_order": 0.39, "charge": -0.94, "hydrogen_bonds_accepted": 1}, {"atoms": "Si2–C1", "group": "CH₃", "length_ang": 1.866, "bond_order": 0.83, "charge": -0.9, "angle_from_the_leaving_atom": 92}, {"atoms": "Si2–C3", "group": "CH₃", "length_ang": 1.869, "bond_order": 0.82, "charge": -0.9, "angle_from_the_leaving_atom": 93}, {"atoms": "Si2–O4", "group": "O(Si)", "length_ang": 1.669, "bond_order": 0.7, "charge": -1.0, "hydrogen_bonds_accepted": 0, "angle_from_the_leaving_atom": 89}, {"atoms": "Si2–F11", "group": "F", "length_ang": 1.867, "bond_order": 0.36, "charge": -0.59, "hydrogen_bonds_accepted": 1, "angle_from_the_leaving_atom": 175}], "other_changing_bonds": [{"atoms": "O10–H30", "length_ang": 1.274, "bond_order": 0.35}, {"atoms": "F11–H37", "length_ang": 1.393, "bond_order": 0.21}, {"atoms": "O12–H34", "length_ang": 1.54, "bond_order": 0.18}, {"atoms": "O14–H30", "length_ang": 1.154, "bond_order": 0.48}, {"atoms": "O14–H34", "length_ang": 1.026, "bond_order": 0.65}, {"atoms": "O15–H37", "length_ang": 1.046, "bond_order": 0.61}]}, {"point": "the products' complex", "molecules": "Si₄C₂H₁₃O₄F + H₃O⁺ + 3 H₂O", "free_energy_at_25_C_kJ_per_mol": {"ωB97M-V": 13.4, "PBE0-D3(BJ)": 14.7, "r²SCAN-D4": 16.6, "LC-ωPBE-D3(BJ)": 19.3, "ωB97M-V in C-PCM": 16.7}, "energy_without_thermal_terms_by_ωB97M-V_kJ_per_mol": -53.9, "centre": "Si2", "centre's_charge": 1.77, "centre's_neighbours": [{"atoms": "Si2–O10", "group": "OH(Si), which leaves", "length_ang": 4.512, "bond_order": 0, "charge": -0.89, "hydrogen_bonds_accepted": 1}, {"atoms": "Si2–C1", "group": "CH₃", "length_ang": 1.838, "bond_order": 0.84, "charge": -0.92}, {"atoms": "Si2–C3", "group": "CH₃", "length_ang": 1.841, "bond_order": 0.84, "charge": -0.93}, {"atoms": "Si2–O4", "group": "O(Si)", "length_ang": 1.66, "bond_order": 0.71, "charge": -0.99, "hydrogen_bonds_accepted": 1}, {"atoms": "Si2–F11", "group": "F", "length_ang": 1.642, "bond_order": 0.6, "charge": -0.57, "hydrogen_bonds_accepted": 1}]}], "barrier": {"at_25_C_kJ_per_mol": {"ωB97M-V": 87.5, "PBE0-D3(BJ)": 92.9, "r²SCAN-D4": 88.3, "LC-ωPBE-D3(BJ)": 90.0, "ωB97M-V in C-PCM": 97.0}, "range_over_the_methods_kJ_per_mol": 9.5, "that_range_as_percent_of_ωB97M-V's_barrier": 11, "by_ωB97M-V_it_runs": "from the separate reactants to saddle 1", "its_parts_by_ωB97M-V_kJ_per_mol": {"energy_in_a_vacuum": 17.6, "the_continuum": 5.4, "zero_point_energy": 7.4, "thermal_enthalpy": 0.3, "minus_T_times_entropy": 56.9}, "the_same_rise_by_the_structures'_B3LYP-D4_kJ_per_mol": 99.2}, "rates": [{"celsius": 25, "barrier_by_ωB97M-V_kJ_per_mol": 87.5, "log10_of_the_rate_per_second_with_1_mol_per_L_of_etchant_with_its_parts_together": {"ωB97M-V": -2.5, "PBE0-D3(BJ)": -3.5, "r²SCAN-D4": -2.7, "LC-ωPBE-D3(BJ)": -3.0, "ωB97M-V in C-PCM": -4.2}}, {"celsius": 80, "barrier_by_ωB97M-V_kJ_per_mol": 98.4, "log10_of_the_rate_per_second_with_1_mol_per_L_of_etchant_with_its_parts_together": {"ωB97M-V": -1.7, "PBE0-D3(BJ)": -2.5, "r²SCAN-D4": -1.8, "LC-ωPBE-D3(BJ)": -2.0, "ωB97M-V in C-PCM": -3.1}}], "net_reaction": {"about": "That bond's reaction with the neutral reagent, between separate molecules in the continuum with no explicit water, each at 1 mol/L but for water, which is pure. Against eight measured equilibria, ωB97M-V's net reactions are 28 kJ/mol (109%) too favourable for the four in which HF replaces a borate's OH, and 6 (47%) off on average for the rest. Against the NBS tables (Wagman et al., J. Phys. Chem. Ref. Data 11, Suppl. 2, 1982), ωB97M-V in SMD hydrates a lone HF 14 kJ/mol (43%) too weakly, and a water 4 kJ/mol (16%) too strongly, which by itself makes the side with HF too high.", "smiles": "C[Si]1(C)O[SiH2]O[SiH2]O[SiH2]O1 + F >> C[Si](C)(F)O[SiH2]O[SiH2]O[SiH2]O", "free_energy_at_25_C_kJ_per_mol": {"ωB97M-V": -7.5, "PBE0-D3(BJ)": -6.8, "r²SCAN-D4": -11.8, "LC-ωPBE-D3(BJ)": -4.1, "CCSD(T)": -3.7, "ωB97M-V in C-PCM": -3.7}, "energy_without_thermal_terms_by_ωB97M-V_kJ_per_mol": -43.8}, "other_saddles_or_held_points": {"about": "These are the structures' own B3LYP-D4 energies, with no thermal terms, above the reactants' complex. None is on the paths above.", "list": [{"between": ["the products' complex", "an adduct"], "is_a_saddle": true, "energy_kJ_per_mol": 82.6, "changing_bonds_ang": ["Si–O 1.92", "O–H 1.35", "O–H 1.46", "O–H 1.10", "O–H 1.05"]}, {"between": ["the reactants' complex", "an adduct"], "is_a_saddle": true, "energy_kJ_per_mol": 94.2, "changing_bonds_ang": ["Si–F 1.88", "O–H 1.23", "O–H 1.04", "O–H 1.19"]}]}, "starts_in_the_search": 9262, "series": ["Si(CH₃)₂ in a ring of O and SiH₂, in which what changes is the ring's size", "Si(CH₃)₂–O in the ring Si(CH₃)₂O(SiH₂O)₃ with each etchant"], "structures_ang": {"the separate cluster": ["C -0.866 -1.973 -0.118", "Si -0.505 -0.448 -1.106", "C -1.063 -0.517 -2.865", "O -1.227 0.854 -0.381", "Si -1.560 1.551 1.056", "O -0.365 1.235 2.134", "Si 1.224 1.151 2.512", "O 2.022 0.245 1.409", "Si 2.450 -0.080 -0.141", "O 1.127 -0.163 -1.091", "H -1.951 -2.168 -0.083", "H -0.503 -1.863 0.917", "H -0.373 -2.853 -0.563", "H -0.570 -1.349 -3.394", "H -0.822 0.420 -3.391", "H -2.153 -0.674 -2.918", "H -2.810 0.995 1.613", "H -1.660 3.010 0.847", "H 1.346 0.486 3.823", "H 1.794 2.516 2.526", "H 3.317 1.004 -0.649", "H 3.150 -1.380 -0.139"], "the reactants' complex": ["C 2.719 -1.518 -1.943", "Si 0.992 -1.479 -1.288", "C -0.126 -2.815 -1.887", "O 1.014 -1.512 0.363", "Si 1.481 -0.783 1.742", "O 1.259 0.857 1.619", "Si 1.940 2.166 0.871", "O 1.768 2.019 -0.749", "Si 0.873 1.509 -2.022", "O 0.285 -0.004 -1.695", "F -2.425 -0.419 3.308", "O -2.389 2.405 0.345", "O -1.266 1.591 2.716", "O -2.423 -1.711 0.951", "O -2.277 0.069 -0.802", "H 3.203 -2.470 -1.670", "H 3.325 -0.697 -1.526", "H 2.725 -1.431 -3.042", "H 0.257 -3.801 -1.581", "H -0.196 -2.797 -2.987", "H -1.139 -2.694 -1.473", "H 2.916 -1.040 1.986", "H 0.623 -1.250 2.843", "H 1.211 3.353 1.352", "H 3.383 2.210 1.172", "H 1.750 1.468 -3.204", "H -0.300 2.384 -2.204", "H -1.918 0.456 3.062", "H -1.838 3.047 -0.134", "H -2.363 0.981 -0.363", "H -3.274 2.807 0.390", "H -0.357 1.357 2.436", "H -1.694 1.951 1.900", "H -1.625 -2.264 0.910", "H -2.416 -1.300 1.848", "H -1.360 0.028 -1.192", "H -2.335 -0.675 -0.052"], "saddle 1": ["C -2.258 0.367 0.878", "Si -1.162 -0.151 -0.540", "C -1.731 -0.117 -2.319", "O 0.336 -0.797 -0.185", "Si 1.923 -0.649 -0.491", "O 2.190 -0.296 -2.073", "Si 2.067 0.746 -3.327", "O 0.965 1.911 -2.995", "Si -0.006 2.636 -1.888", "O -0.340 1.600 -0.655", "F -1.828 -1.887 -0.371", "O 0.164 0.545 3.340", "O 0.695 -2.177 2.856", "O 0.526 2.298 1.503", "O -0.675 -3.452 1.102", "H -2.126 1.412 1.187", "H -2.083 -0.285 1.748", "H -3.309 0.224 0.578", "H -0.913 -0.435 -2.987", "H -2.062 0.880 -2.645", "H -2.566 -0.816 -2.471", "H 2.515 0.425 0.337", "H 2.569 -1.947 -0.211", "H 1.612 -0.004 -4.514", "H 3.379 1.385 -3.557", "H -1.231 3.066 -2.588", "H 0.707 3.789 -1.297", "H -1.339 -4.002 1.557", "H 0.709 0.743 4.117", "H 0.114 1.956 0.481", "H 0.361 -0.393 3.116", "H 0.580 -2.588 3.730", "H 1.642 -2.280 2.655", "H 0.398 1.573 2.218", "H 1.485 2.433 1.414", "H -0.135 -2.941 1.816", "H -1.172 -2.774 0.480"], "the products' complex": ["C -0.839 1.204 0.999", "Si -2.029 0.181 0.041", "C -3.522 -0.417 0.936", "O -1.237 -1.082 -0.688", "Si -1.152 -2.730 -0.560", "O -0.693 -3.130 0.956", "Si 0.349 -2.863 2.194", "O 1.818 -2.471 1.601", "Si 3.027 -1.469 1.136", "O 2.461 -0.169 0.305", "F -2.532 1.097 -1.225", "O 2.560 2.555 0.225", "O 1.076 -0.170 -2.017", "O -1.065 3.450 -1.877", "O 1.288 2.429 -1.985", "H -0.407 0.614 1.822", "H -0.018 1.550 0.355", "H -1.344 2.083 1.429", "H -4.187 -0.985 0.265", "H -4.086 0.433 1.352", "H -3.226 -1.073 1.771", "H -0.141 -3.169 -1.539", "H -2.479 -3.322 -0.802", "H -0.173 -1.752 3.017", "H 0.466 -4.116 2.961", "H 3.942 -2.272 0.298", "H 3.699 -0.915 2.328", "H 2.049 2.955 0.946", "H 2.017 -0.276 -0.574", "H 2.581 1.586 0.423", "H 1.771 2.564 -1.080", "H 0.204 -0.511 -1.725", "H 1.324 -0.675 -2.808", "H -1.327 3.868 -2.713", "H -1.696 2.718 -1.744", "H 1.168 1.429 -2.081", "H 0.353 2.852 -1.940"]}, "run_times": ["search by a learned potential (OrbMol-v2) plus a model of solvation (37 atoms): 1,220 s on 32 vCPUs (AMD EPYC).", "convergence of saddles, with the descents to their ends, by B3LYP-D4 in C-PCM water, in PySCF, 3 runs (37 atoms): 1,718 to 2,644 s each on 16 vCPUs (AMD EPYC).", "relaxation of the lowest candidates by B3LYP-D4 in C-PCM water, in PySCF, 2 runs (37 atoms): 715 to 861 s each on 16 vCPUs (AMD EPYC, Intel Xeon).", "vibrations by B3LYP-D4 in C-PCM water, in PySCF, 3 runs (37 atoms): 2,064 to 3,070 s each on 32 vCPUs (AMD EPYC, Intel Xeon).", "def2-TZVPD single points in PySCF, in four functionals in SMD water, and in ωB97M-V also in C-PCM and a vacuum, 6 runs (37 atoms): 1,102 to 1,871 s each on 8 vCPUs (AMD EPYC, Intel Xeon).", "search by a learned potential (OrbMol-v2) plus a model of solvation, 3 runs (15 to 24 atoms): 303 to 428 s each on 16 vCPUs (AMD EPYC).", "relaxation of the lowest candidates by B3LYP-D4 in C-PCM water, in PySCF, 2 runs (22 to 24 atoms): 381 to 435 s each on 8 vCPUs (AMD EPYC, Intel Xeon).", "vibrations by B3LYP-D4 in C-PCM water, in PySCF, 2 runs (22 to 24 atoms): 471 to 835 s each on 16 vCPUs (AMD EPYC).", "relaxation of the lowest candidates by B3LYP-D4 in C-PCM water, in PySCF, 2 runs (2 to 15 atoms): 12 to 165 s each on 4 vCPUs (AMD EPYC, Intel Xeon).", "vibrations by B3LYP-D4 in C-PCM water, in PySCF, 2 runs (2 to 15 atoms): 7 to 311 s each on 4 vCPUs (AMD EPYC).", "search by a learned potential (OrbMol-v2) plus a model of solvation (2 atoms): 11 s on 4 vCPUs (AMD EPYC).", "def2-TZVPD single points in PySCF, in four functionals in SMD water, and in ωB97M-V also in C-PCM and a vacuum, 4 runs (2 to 24 atoms): 11 to 745 s each on 4 vCPUs (AMD EPYC, Intel Xeon)."]}